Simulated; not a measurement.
{"series": "The electrons' wind on dissolved Sn in conductors for wiring", "what_changes": "the conductor, and the jump where it has several", "about": "These values are gathered from the members' own records, and the series may have further members that aren't given here. A pair of members is compared in the methods that have both. The methods disagree on it if two put it in opposite orders, each by more than any stated margin, and it's otherwise too close to tell if one is within that margin. Signs are counted likewise. A percentage is null where the mean size is within the margin. Agreement between methods doesn't show that they're right.", "quantities": [{"quantity": "the wind's coefficient K, in µΩ·cm, for a current along the jump", "methods_and_checks": ["By our own script, with one relaxation time, on Hamiltonians from plane-wave PAW DFT, for a named jump into a vacancy in the bulk. K is the current's work over the whole jump, divided by the jump's length, the charge e and the current density. It's negative where the atom is pushed along the electrons' flow, towards the anode, and K over the metal's resistivity is the wind's part of this jump's effective charge Z*. The field's direct force isn't in it. An element's measured Z* combines all the jumps that carry it through the crystal, and a solute's also has the flow of vacancies around it. This method missed its lab check. Against 14 firmly measured effective charges times resistivities, nearly all in noble or simple metals, the main method had the wrong sign in 1 (sodium, whose cold cell distorted), and erred by a factor of 1.7 on average, with a wrong sign counted as tenfold. Against 14 less certain ones it had the wrong sign in 4, and the factor was 3.3. In transition metals its sign was wrong in 3 of 4. Most measurements include the direct force, and laboratories differ severalfold. We found none for Ru, Mo, Rh, Ir, W or a compound."], "members": [{"member": "Sn's jump of 2.64 Å along [0.33 0.67 0.5] in Ru", "note": "With its copies this jump leads through the whole crystal. For a current along c, r²SCAN gives 105. For a current across c, r²SCAN gives 66. K's real sign may be the opposite, since this method often had the wrong sign against the few, uncertain measurements in transition metals.", "r²SCAN": 92.0, "PBEsol": 92.0, "RPBE": 94.0, "LAK": 92.0}, {"member": "Sn's jump of 2.69 Å along [0 0.5 0.5] in Rh", "note": "K's real sign may be the opposite, since this method often had the wrong sign against the few, uncertain measurements in transition metals.", "r²SCAN": 66.0, "PBEsol": 67.0, "RPBE": 67.0, "LAK": 63.0}, {"member": "Sn's jump of 2.70 Å along [1 1 0] in Ru", "note": "With its copies this jump leads only within layers. K's real sign may be the opposite, since this method often had the wrong sign against the few, uncertain measurements in transition metals.", "r²SCAN": 83.0, "PBEsol": 82.0, "RPBE": 85.0, "LAK": 84.0}, {"member": "Sn's jump of 2.72 Å along [0 0.5 0.5] in Ir", "note": "K's real sign may be the opposite, since this method often had the wrong sign against the few, uncertain measurements in transition metals.", "r²SCAN": 66.0, "PBEsol": 66.0, "RPBE": 66.0, "LAK": 66.0}, {"member": "Sn's jump of 2.73 Å along [0.5 0.5 0.5] in Mo", "note": "K's real sign may be the opposite, since this method often had the wrong sign against the few, uncertain measurements in transition metals.", "r²SCAN": 58.0, "PBEsol": 57.0, "RPBE": 59.0, "LAK": 59.0}, {"member": "Sn's jump of 2.86 Å along [0.5 0.5 0.5] in Ta", "note": "K's real sign may be the opposite, since this method often had the wrong sign against the few, uncertain measurements in transition metals.", "r²SCAN": 98.0, "PBEsol": 103.0, "RPBE": 103.0, "LAK": 82.0}, {"member": "Sn's jump of 2.74 Å along [0.5 0.5 0.5] in W", "note": "K's real sign may be the opposite, since this method often had the wrong sign against the few, uncertain measurements in transition metals.", "r²SCAN": 41.0, "PBEsol": 43.0, "RPBE": 42.0, "LAK": 31.0}, {"member": "Sn's jump of 2.83 Å along [0 0.5 0.5] in Al", "r²SCAN": -174.0, "PBEsol": -183.0, "RPBE": -188.0, "LAK": -159.0}, {"member": "Sn's jump of 2.86 Å along [0.5 0.5 0.5] in Nb", "note": "K's real sign may be the opposite, since this method often had the wrong sign against the few, uncertain measurements in transition metals.", "r²SCAN": 82.0, "PBEsol": 84.0, "RPBE": 87.0, "LAK": 88.0}, {"member": "Sn's jump of 2.58 Å along [0.5 0.5 0.5] in V"}, {"member": "Sn's jump of 2.77 Å along [0 0.5 0.5] in Pd"}, {"member": "Sn's jump of 2.79 Å along [0 0.5 0.5] in Pt"}, {"member": "Sn's jump of 2.90 Å along [0 0.5 0.5] in Ag", "r²SCAN": -429.0, "PBEsol": -375.0, "RPBE": -461.0, "LAK": -535.0}, {"member": "Sn's jump of 2.92 Å along [0 0.5 0.5] in Au", "r²SCAN": -291.0, "PBEsol": -261.0, "RPBE": -320.0, "LAK": -366.0}]}]}